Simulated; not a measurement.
{"formula": "BaGeN2", "space_group": "Cmce", "property": "lattice thermal conductivity", "of": {"temperature_K": 300}, "method": {"name": "the phonons' Boltzmann equation with three-phonon, four-phonon and isotope scattering, and wave-like tunnelling between branches, on forces from r²SCAN", "program": "The DFT code, phono3py 4.13 and FourPhonon 1.3, with our own scripts for the force constants", "known_error": "In our test of r²SCAN near 300 K on 44 crystals that are bonded in three dimensions, it lay typically 13% above single crystals' measured values and 50% above polycrystals', and one in ten was off by a factor of 2."}, "notes": ["The crystal is taken as perfectly ordered, and any mixing of its elements on one kind of site, as in a solid solution, would usually lower the conductivity, and greatly if their masses differ widely.", "The conductivity is a mean over directions, for the perfect lattice as it is at 0 K, whether or not that survives to this temperature.", "The force constants were fitted to the forces in 86 randomly displaced supercells, with Born charges found by perturbation theory with r²SCAN.", "The strongest bonds set the cubic forces' share, which says little of a loosely held atom.", "The carriers' medians are weighted by the heat that each mode carries, and that of the free path needn't be the product of the other two. These medians follow whichever modes still carry the heat, so more scattering can raise them.", "The carriers' speed along a direction is only its part that way, and the figures that name no direction are of the mean.", "Branches are counted from the lowest at each wavevector.", "The phonons' mesh has 378 wavevectors, and a listed mode's share of the heat is that of all its equivalent wavevectors together. The modes nearest Γ also stand for the longer waves that the mesh misses, so their shares, and those of the lowest frequencies, depend on the mesh.", "Tunnelling between branches is in the conductivity, and is left out of the shares of the heat and of the medians.", "An element's sites are numbered in the order in which the structure lists them.", "Wavevectors q are in the reciprocal axes of the conventional cell. After ≡ comes the shortest equivalent one.", "The remaining notes are on the crystal's structure and ground state.", "The gap in r²SCAN is typically 20 to 30% too narrow, by our tests."], "structure": {"cell": {"a": 5.807, "b": 11.868, "c": 7.701}, "sites": [["Ba", "8f", 0, 0.1715, 0.0714], ["Ge", "8f", 0, 0.0554, 0.6453], ["N", "8e", 0.25, 0.3775, 0.25], ["N", "8f", 0, 0.1004, 0.4066]], "relaxed_in": "r²SCAN", "starting_structure": "a calculated one from the Open Quantum Materials Database"}, "values": {"conductivity_W_per_m_K": 3.4, "conductivity_by_axis_W_per_m_K": {"a": 4.1, "b": 1.9, "c": 4.2}, "isotopically_pure_conductivity_W_per_m_K": 3.4, "conductivity_in_100_nm_grains_W_per_m_K": 2.7, "conductivity_by_axis_within_one_100_nm_grain_W_per_m_K": {"a": 3.4, "b": 1.4, "c": 3.2}, "frequency_below_which_heat_is_carried_in_100_nm_grains_cm-1": {"50%": 70, "90%": 381}, "percent_of_heat_by_the_lowest_three_branches_in_100_nm_grains": 48, "lattice_thermal_diffusivity_mm2_per_s": 1.7, "isochoric_heat_capacity_MJ_per_m3_K": 1.96, "heat_carriers": {"median_free_path_nm": 16, "median_speed_km_per_s": 2.4, "median_lifetime_ps": 6.8, "percent_of_heat_capacity_that_carries_half_the_heat": 1.7}, "heat_carriers_along_the_best_direction": {"median_speed_km_per_s": 2.0, "median_lifetime_ps": 7.2, "percent_of_heat_capacity_that_carries_half_the_heat": 0.83}, "heat_carriers_along_the_worst_direction": {"median_speed_km_per_s": 1.8, "median_lifetime_ps": 8.8, "percent_of_heat_capacity_that_carries_half_the_heat": 0.41}, "frequency_below_which_heat_is_carried_cm-1": {"50%": 54, "90%": 309}, "percent_of_heat_by_frequency_cm-1": {"0 to 100": 71, "100 to 200": 11, "200 to 300": 8, "300 to 400": 3, "400 to 500": 1, "500 to 600": 1, "600 to 700": 2, "over 700": 4}, "percent_of_heat_by_branch": {"1": 17, "2": 23, "3": 18, "4": 5, "5": 2, "6": 1, "7 to 48": 34}, "modes_that_carry_the_most_heat": [{"branch": 3, "at": "q = (1/9, 0, 1/7)", "equivalent_wavevectors": 4, "frequency_cm-1": 46, "speed_km_per_s": 4.9, "lifetime_ps": 18, "percent_of_heat": 3.3}, {"branch": 3, "at": "q = (0, 0, 1/7)", "equivalent_wavevectors": 2, "frequency_cm-1": 36, "speed_km_per_s": 5.7, "lifetime_ps": 23, "percent_of_heat": 2.9}, {"branch": 3, "at": "q = (0, 1/3, 0)", "equivalent_wavevectors": 2, "frequency_cm-1": 43, "speed_km_per_s": 4.5, "lifetime_ps": 19, "percent_of_heat": 2.5}, {"branch": 2, "at": "q = (1/9, 1/3, 1/7)", "equivalent_wavevectors": 8, "frequency_cm-1": 36, "speed_km_per_s": 3.0, "lifetime_ps": 16, "percent_of_heat": 2.3}, {"branch": 3, "at": "q = (0, 1/3, 1/7)", "equivalent_wavevectors": 4, "frequency_cm-1": 52, "speed_km_per_s": 4.3, "lifetime_ps": 13, "percent_of_heat": 2.3}, {"branch": 3, "at": "q = (1/9, 0, 0)", "equivalent_wavevectors": 2, "frequency_cm-1": 37, "speed_km_per_s": 5.4, "lifetime_ps": 19, "percent_of_heat": 2.2}, {"branch": 1, "at": "q = (0, 0, 1/7)", "equivalent_wavevectors": 2, "frequency_cm-1": 13, "speed_km_per_s": 2.3, "lifetime_ps": 100, "percent_of_heat": 2.0}, {"branch": 2, "at": "q = (1/9, 0, 0)", "equivalent_wavevectors": 2, "frequency_cm-1": 15, "speed_km_per_s": 2.4, "lifetime_ps": 80, "percent_of_heat": 1.9}], "heat_capacity_weighted_anharmonic_linewidth_percent_of_frequency": 2.3, "cubic_forces_at_classical_thermal_displacements_percent_of_harmonic": 15, "four_phonon_percent_of_heat_carrying_phonons_scattering": 10, "tunnelling_percent_of_conductivity": 8}, "ground_state": {"method": "r²SCAN", "program": "dft", "energy_above_hull_meV_per_atom": 0, "magnetic_order": "none"}, "notes_on_the_results": {"notes": ["The conductivity would be 11% higher without four-phonon scattering, and 1% lower in the relaxation-time approximation.", "Our own correction for the longest sound waves, which phono3py's mesh samples poorly, gives 11% of the conductivity.", "The grains' walls are taken to scatter every phonon. The conductivity in grains includes 0.26 W/(m K) of tunnelling, which was calculated again with the walls' scattering added to the modes' widths. The values by axis within one grain include tunnelling.", "Tunnelling isn't calculated again for the mean values without four-phonon scattering and with one isotope of each element, but is held at 0.26 W/(m K).", "By the fitted force constants, the lowest optical mode at Γ is 70 cm⁻¹, moving the atoms mostly along a, with 93% of its kinetic energy on Ba; and the lowest mode of the waves that double the cell, at the zone-boundary point q = (1, 0, 0) ≡ (0, 1, 0), is 24 cm⁻¹, moving the atoms mostly along a, with 79% of its kinetic energy on Ba, 11% on Ge and 11% on N (11% on N1). Under 40 cm⁻¹ the fit can be off by tens of cm⁻¹, and can hide a weak instability. A mode can be low because its atoms are heavy, so these shares needn't show which atom is held most loosely.", "A separate calculation of its harmonic spectrum, by frozen waves, found no imaginary mode at its own wavevectors."]}, "run_times": {"this_property": ["Drawing of randomly displaced supercells: 2 s on 4 vCPUs (Intel Xeon).", "r²SCAN single point, 80 runs: from 9 s (48 atoms, 2×2×2 k-mesh) to 23 s (80 atoms, 2×2×2 k-mesh) on 16 vCPUs (AMD EPYC), summing to 18 min.", "r²SCAN single point, 10 runs: from 16 s (48 atoms, 4 k-points) to 27 s (80 atoms, 2 k-points) on 4 vCPUs (AMD EPYC), summing to 3.4 min.", "r²SCAN DFPT permittivity and Born charges with their ground state (16 atoms, 72 k-points, further k-points of its own for the field's response): 16 s on 16 vCPUs (AMD EPYC).", "phono3py and FourPhonon, phonon Boltzmann transport with three-phonon scattering and randomly sampled four-phonon processes, after a fit of force constants to given forces (16 atoms, 378 three-phonon q-points): 2.3 min on 16 vCPUs (Intel Xeon).", "Together these used 5.6 vCPU-hours."]}}